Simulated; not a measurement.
{"formula": "Ti3Ni4Ga2", "space_group": "P-3m1", "property": "orbital make-up of the electronic states", "method": {"name": "r²SCAN, with Löwdin's projections of the states", "program": "our DFT code", "known_error": "In our tests on 61 crystals, our DFT code and VASP agreed within 0.05 eV on a centre and 1 point on a share nine times in ten, but another choice of orbitals often changes a share by 10 to 60% of itself, and typically moves a centre by 0.1 eV, or by 0.3 for an early metal's d and 0.7 for a metal's p."}, "notes": ["Our DFT code projects the states on free atoms' orbitals, made orthogonal by Löwdin's method, and our own script averages over energy, so counts and shares are approximate.", "A shell's centre is the mean energy of the middle 80% of its filled states, over all its element's atoms, and its marks are the means around their 10% and 90% points. Its count includes its share of the bonds, so a formally empty shell has one too.", "Energies are from the Fermi level, and states are counted down to −12 eV, or −17 for Ti 3d, Ga 4s and Ga 4p. A shell may have gaps between its marks, so its centre is a mean and needn't be a level. Weight in a distant band can pull a mark far out, and the centre too.", "Densities of states are of both spins, and are converged to about 5%, except beside narrow peaks and in dips. Those at the Fermi level are averaged over about 0.1 eV, so beside a steep edge they take in its tail.", "The rest of the states lies in shells that aren't named, such as most elements' outer s, or in no orbital, as between the atoms. Most metals' empty p shells aren't projected on, so their neighbours' counts and shares take in part of that weight."], "structure": {"cell": {"a": 4.129, "c": 7.825}, "sites": [["Ti", "1a", 0, 0, 0], ["Ti", "2d", "1/3", "2/3", 0.4193], ["Ni", "2c", 0, 0, 0.3377], ["Ni", "2d", "1/3", "2/3", 0.0911], ["Ga", "2d", "1/3", "2/3", 0.779]], "relaxed_in": "r²SCAN", "starting_structure": "a calculated one from the Alexandria database"}, "values": {"filled_shells": {"Ti 3d": {"electrons_per_atom": 3.0, "centre_eV": -2.29, "lower_mark_eV": -4.8, "upper_mark_eV": -0.3}, "Ni 3d": {"electrons_per_atom": 8.8, "centre_eV": -2.37, "lower_mark_eV": -3.6, "upper_mark_eV": -1.0}, "Ga 4s": {"electrons_per_atom": 1.2, "centre_eV": -7.65, "lower_mark_eV": -9.1, "upper_mark_eV": -3.7}, "Ga 4p": {"electrons_per_atom": 2.8, "centre_eV": -3.53, "lower_mark_eV": -5.8, "upper_mark_eV": -0.9}}, "states_at_the_fermi_level_per_eV_per_atom": 0.71, "mean_states_per_eV_per_atom_in_ranges_from_the_fermi_level": {"−1.5 to 0 eV": 0.72, "−0.3 to 0 eV": 0.74, "0 to 0.3 eV": 0.63, "0 to 1.5 eV": 0.71}, "shares_at_the_fermi_level_percent": {"Ti 3d": 43, "Ni 3d": 41, "Ga 4p": 9, "Ga 4s": 1, "the rest": 7}, "states_at_the_fermi_level_per_eV_per_atom_of_its_element": {"Ti 3d": 0.91, "Ni 3d": 0.65, "Ga 4s": 0.02, "Ga 4p": 0.27}}, "ground_state": {"method": "r²SCAN", "program": "our DFT code", "energy_above_hull_meV_per_atom": 35, "magnetic_order": "none"}, "notes_on_the_results": {"notes": ["Within 1.5 eV of the Fermi level the density of states, per eV and atom and averaged over about 0.1 eV, is highest (1.33) at the lower end of that range. Within 1.5 eV of the Fermi level it is lowest (0.13) at −0.90 eV."]}, "run_times": {"this_property": ["Our DFT code, r²SCAN single point with density of states (9 atoms, 500 k-points, 2,916-point k-mesh for the density of states): 18 s on 16 vCPUs (AMD EPYC)."]}}